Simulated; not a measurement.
{"material": "PtGe₂ on AlN(000-1)", "family": "contacts to nitride semiconductors", "design": {"semiconductor": "AlN", "face": "(000-1)", "contact": "PtGe2"}, "name": "PtGe₂ on AlN(000-1)", "semiconductor": "AlN", "semiconductor_face": "(000-1)", "contact": "PtGe2", "contact_structure": "CaCl₂ type", "contact_space_group": "Pnnm", "spin": "none, so any magnetic order is left out", "terminating_element": null, "segregated_element": null, "method": "Periodic cells of alternating semiconductor and contact, each with two interfaces and its own orientation of the contact, which takes the strain. The learned potential PET-MAD chose each cell's endings and arrangement. Our DFT code then relaxed all but the semiconductor's middle in r²SCAN (PAW, 480 eV). A barrier joins r²SCAN's Fermi level to the bulk's HSE06 band edges through the electrostatic potential in that middle, with spin–orbit coupling in the valence edge. It is the named face's, and the interface energy is the mean of that face's and the opposite one's. The interface energy is against the bulk semiconductor and the strained contact, whose strain energy is the learned potential's, at the chemical potentials given, which are in the middle of any range that is left free, and against the pure element for any added atoms. That with no reservoir has each cell at the potentials that favour it least, of those that the two crystals allow. A relaxation has settled once its forces are under 0.12 eV/Å and the next step promises under 0.03 eV, or once they are under 0.35 eV/Å and two steps have gained under 0.03 eV.", "check_against_measurements": {"summary": "This method failed its comparison with measurements on such contacts. Against published electron barriers of 13 contacts on GaN and AlN, it was 1.16 eV off (root mean square), though studies of n-type and p-type layers differ by more than that among themselves. Within one study, the difference between two contacts was 1.00 eV off, which is worse than the 0.42 eV of predicting none. AlGaN₂, BN, most compounds and interface energies are unchecked. That comparison came before the search was made to favour stoichiometric faces, and a rerun of most of its cases was still worse than predicting none. The calculated gaps of GaN and AlN are 3.15 and 5.61 eV, against a measured 3.43 (Liu et al., MRS Proceedings) and 6.02 (Physical Review B 82, 075208, 2010). So these values are this method's, and aren't known to be a real contact's.", "properties": {}}, "notes": ["on this polar face the barrier is rough, as the potential's slope in the semiconductor's middle is followed in a straight line to the face", "every interface is clean and at 0 K; the search lets the outer 3 to 4 Å of each crystal mix, which for a reactive metal can take up most or all of the contact, as that may be only 11 Å thick", "the search is short and can miss the lowest arrangement, and the barriers have no image lowering or band bending", "the k-mesh is shifted to leave out the zone's centre, so states at a band's very edge aren't sampled; a negative barrier means that the Fermi level lies in the band, and its size is rough", "VASP supplied the band edges' small steps from the k-mesh to the true extrema, and the spin–orbit shift", "in choosing the cells, any more or less N than a stoichiometric face has was priced at whichever end of the semiconductor's range of chemical potentials favours it least", "the search could add or remove outer atoms, so the element that meets the contact needn't be the one that usually ends this face"], "electron_barrier_eV": 3.29, "hole_barrier_eV": 2.32, "hse06_band_gap_eV": 5.61, "interface_energy_J_per_m2": 1.61, "interface_energy_with_no_reservoir_J_per_m2": 1.76, "values_are": "means over the cells", "cells_without_a_result": 0, "barrier_standard_error_eV": 0.19, "barrier_standard_error_is": "from the 0.27 eV by which such a contact's cells usually scatter", "chemical_potentials_against_the_elements_eV": {"Al": -1.63, "N": -1.63, "Pt": -0.49, "Ge": -0.24}, "cells": [{"contact_face": "(001)", "contact_strains_percent": [-0.1, -6.6], "area_angstrom2": 33.4, "formula": "Al36Ge16N36Pt10", "electron_barrier_eV": 3.3, "hole_barrier_eV": 2.31, "interface_energy_J_per_m2": 1.63, "rough_electron_barrier_at_the_opposite_face_eV": 2.82, "k_mesh": [6, 4, 1], "largest_force_eV_per_angstrom": 0.09, "relaxation_settled": true, "thickest_mixed_layer_angstrom": 0.0, "contact_atoms": 26, "contact_atoms_over_3.6_angstrom_from_the_semiconductors": 16, "structure_from_the_learned_potential": {"lattice_angstrom": [[4.659, 2.69, 0.0], [-3.106, 5.38, 0.0], [-0.937, -1.979, 36.761]], "species": ["Pt", "Ge", "Ge", "Ge", "Pt", "Ge", "Pt", "Pt", "Al", "Al", "Al", "Al", "N", "N", "N", "N", "Al", "Al", "Al", "Al", "N", "N", "N", "N", "Al", "Al", "Al", "Al", "N", "N", "N", "N", "Al", "Al", "Al", "Al", "N", "N", "N", "N", "Al", "Al", "Al", "Al", "N", "N", "N", "N", "Al", "Al", "Al", "Al", "N", "N", "N", "N", "Al", "Al", "Al", "Al", "N", "N", "N", "N", "Al", "Al", "Al", "Al", "N", "N", "N", "N", "Al", "Al", "Al", "Al", "N", "N", "N", "N", "Ge", "Ge", "Pt", "Ge", "Ge", "Pt", "Ge", "Ge", "Pt", "Ge", "Pt", "Ge", "Ge", "Pt", "Ge", "Ge", "Pt", "Ge"], "cartesian_positions_angstrom": [[1.727, 1.517, -15.03], [-0.308, 3.017, -14.936], [0.66, 5.397, -14.928], [1.954, 3.239, -13.146], [2.52, 5.544, -13.069], [-1.602, 5.169, -13.096], [0.178, 6.736, -12.433], [0.174, 1.666, -12.393], [-1.517, 2.666, -10.366], [4.613, 2.706, -10.284], [1.522, 2.612, -10.256], [0.028, 5.452, -10.206], [0.008, 3.621, -9.738], [3.052, 3.578, -9.682], [1.619, 6.286, -9.673], [-1.574, 6.238, -9.606], [-0.001, 3.591, -7.777], [3.093, 3.588, -7.758], [1.575, 6.28, -7.75], [-1.562, 6.267, -7.71], [0.013, 5.377, -7.184], [-1.539, 2.69, -7.179], [1.542, 2.694, -7.179], [4.642, 2.687, -7.166], [3.111, 5.38, -5.268], [0.006, 5.377, -5.269], [-0.006, -0.002, -5.262], [1.55, 2.694, -5.267], [1.555, 6.274, -4.686], [1.554, 0.895, -4.693], [3.103, 3.587, -4.684], [-0.0, 3.587, -4.683], [1.553, 6.276, -2.781], [1.553, 0.897, -2.781], [3.106, 3.586, -2.781], [0.0, 3.586, -2.781], [3.106, 5.38, -2.193], [0.0, 5.38, -2.193], [0.0, 0.0, -2.193], [1.553, 2.69, -2.193], [3.106, 5.38, -0.294], [0.0, 5.38, -0.294], [0.0, 0.0, -0.294], [1.553, 2.69, -0.294], [1.553, 6.276, 0.294], [1.553, 0.897, 0.294], [3.106, 3.586, 0.294], [0.0, 3.586, 0.294], [1.553, 6.276, 2.193], [1.553, 0.897, 2.193], [3.106, 3.586, 2.193], [0.0, 3.586, 2.193], [3.106, 5.38, 2.781], [0.0, 5.38, 2.781], [0.0, 0.0, 2.781], [1.553, 2.69, 2.781], [3.107, 5.382, 4.681], [0.001, 5.379, 4.679], [0.002, 0.0, 4.686], [1.553, 2.687, 4.678], [1.552, 6.273, 5.269], [1.558, 0.896, 5.278], [3.1, 3.587, 5.263], [0.004, 3.586, 5.277], [3.096, 3.588, 7.156], [1.545, 6.276, 7.17], [-1.543, 6.272, 7.186], [0.01, 3.589, 7.181], [4.645, 2.698, 7.718], [-1.55, 2.691, 7.743], [1.558, 2.685, 7.791], [0.01, 5.373, 7.794], [-3.105, 5.379, 9.601], [3.063, 5.411, 9.621], [1.553, 2.634, 9.706], [0.014, 5.413, 9.737], [3.085, 3.608, 10.22], [1.569, 6.319, 10.217], [0.01, 3.568, 10.256], [-1.575, 6.231, 10.232], [3.432, 3.74, 12.097], [-0.301, 3.399, 12.131], [-2.317, 4.919, 12.118], [-1.226, 6.444, 13.657], [1.256, 6.076, 13.655], [1.575, 3.572, 13.737], [3.504, 3.74, 15.363], [-0.362, 3.392, 15.366], [-2.31, 4.912, 15.359], [1.901, 1.105, 16.954], [1.57, 3.571, 16.921], [1.233, 6.032, 16.954], [3.494, 3.738, 18.533], [-2.313, 4.913, 18.585], [-0.354, 3.395, 18.535], [1.906, 1.111, 20.172], [1.57, 3.572, 20.152], [1.226, 6.029, 20.184]]}, "structure_relaxed_in_r2scan": {"lattice_angstrom": [[4.659, 2.69, 0.0], [-3.106, 5.38, 0.0], [-0.833, -1.88, 36.764]], "species": ["Pt", "Ge", "Ge", "Ge", "Pt", "Ge", "Pt", "Pt", "Al", "Al", "Al", "Al", "N", "N", "N", "N", "Al", "Al", "Al", "Al", "N", "N", "N", "N", "Al", "Al", "Al", "Al", "N", "N", "N", "N", "Al", "Al", "Al", "Al", "N", "N", "N", "N", "Al", "Al", "Al", "Al", "N", "N", "N", "N", "Al", "Al", "Al", "Al", "N", "N", "N", "N", "Al", "Al", "Al", "Al", "N", "N", "N", "N", "Al", "Al", "Al", "Al", "N", "N", "N", "N", "Al", "Al", "Al", "Al", "N", "N", "N", "N", "Ge", "Ge", "Pt", "Ge", "Ge", "Pt", "Ge", "Ge", "Pt", "Ge", "Pt", "Ge", "Ge", "Pt", "Ge", "Ge", "Pt", "Ge"], "cartesian_positions_angstrom": [[1.611, 1.403, -15.063], [-0.389, 2.913, -14.908], [0.542, 5.248, -14.927], [2.196, 3.049, -13.212], [2.465, 5.396, -13.046], [-2.114, 5.064, -13.257], [-0.051, 6.258, -12.584], [0.227, 1.761, -12.357], [-1.49, 2.69, -10.379], [4.685, 2.779, -10.236], [1.513, 2.646, -10.242], [0.046, 5.465, -10.238], [0.014, 3.649, -9.693], [3.068, 3.593, -9.697], [1.637, 6.334, -9.703], [-1.525, 6.282, -9.564], [0.01, 3.616, -7.774], [3.103, 3.608, -7.771], [1.589, 6.302, -7.779], [-1.537, 6.293, -7.7], [0.035, 5.402, -7.169], [-1.532, 2.709, -7.181], [1.557, 2.719, -7.167], [4.656, 2.707, -7.17], [3.116, 5.391, -5.273], [0.016, 5.389, -5.267], [-0.001, 0.008, -5.267], [1.557, 2.707, -5.266], [1.563, 6.286, -4.68], [1.559, 0.905, -4.691], [3.11, 3.598, -4.681], [0.004, 3.597, -4.68], [1.553, 6.276, -2.781], [1.553, 0.897, -2.781], [3.106, 3.586, -2.781], [0.0, 3.586, -2.781], [3.106, 5.38, -2.193], [0.0, 5.38, -2.193], [0.0, 0.0, -2.193], [1.553, 2.69, -2.193], [3.106, 5.38, -0.294], [0.0, 5.38, -0.294], [0.0, 0.0, -0.294], [1.553, 2.69, -0.294], [1.553, 6.276, 0.294], [1.553, 0.897, 0.294], [3.106, 3.586, 0.294], [0.0, 3.586, 0.294], [1.553, 6.276, 2.193], [1.553, 0.897, 2.193], [3.106, 3.586, 2.193], [0.0, 3.586, 2.193], [3.106, 5.38, 2.781], [0.0, 5.38, 2.781], [0.0, 0.0, 2.781], [1.553, 2.69, 2.781], [3.105, 5.384, 4.682], [0.0, 5.378, 4.679], [-0.001, 0.002, 4.686], [1.551, 2.688, 4.679], [1.549, 6.275, 5.264], [1.558, 0.896, 5.272], [3.098, 3.59, 5.26], [0.002, 3.586, 5.277], [3.09, 3.591, 7.154], [1.543, 6.279, 7.163], [-1.541, 6.271, 7.178], [0.01, 3.59, 7.182], [4.644, 2.703, 7.708], [-1.555, 2.697, 7.738], [1.556, 2.679, 7.782], [0.012, 5.376, 7.792], [-3.117, 5.392, 9.584], [3.064, 5.42, 9.619], [1.553, 2.628, 9.699], [0.019, 5.411, 9.739], [3.075, 3.616, 10.194], [1.572, 6.344, 10.223], [0.017, 3.566, 10.23], [-1.581, 6.215, 10.234], [3.433, 3.736, 12.085], [-0.302, 3.378, 12.121], [-2.318, 4.896, 12.115], [-1.191, 6.492, 13.589], [1.231, 5.984, 13.59], [1.575, 3.548, 13.713], [3.497, 3.72, 15.331], [-0.352, 3.378, 15.333], [-2.31, 4.894, 15.111], [1.797, 0.964, 16.909], [1.57, 3.554, 16.91], [1.343, 6.136, 16.91], [3.478, 3.712, 18.563], [-2.315, 4.894, 18.728], [-0.336, 3.394, 18.558], [1.92, 1.128, 20.22], [1.576, 3.55, 20.178], [1.208, 5.973, 20.229]]}}, {"contact_face": "(010)", "contact_strains_percent": [4.7, -6.6], "area_angstrom2": 33.4, "formula": "Al36Ge19N36Pt10", "electron_barrier_eV": 3.28, "hole_barrier_eV": 2.32, "interface_energy_J_per_m2": 1.59, "rough_electron_barrier_at_the_opposite_face_eV": 2.68, "k_mesh": [6, 6, 1], "largest_force_eV_per_angstrom": 0.028, "relaxation_settled": true, "thickest_mixed_layer_angstrom": 0.0, "contact_atoms": 29, "contact_atoms_over_3.6_angstrom_from_the_semiconductors": 20, "structure_from_the_learned_potential": {"lattice_angstrom": [[6.212, 0.0, 0.0], [3.106, 5.38, 0.0], [-0.381, 2.618, 37.679]], "species": ["Ge", "Ge", "Ge", "Ge", "Pt", "Ge", "Pt", "Al", "Al", "Al", "Al", "N", "N", "N", "N", "Al", "Al", "Al", "Al", "N", "N", "N", "N", "Al", "Al", "Al", "Al", "N", "N", "N", "N", "Al", "Al", "Al", "Al", "N", "N", "N", "N", "Al", "Al", "Al", "Al", "N", "N", "N", "N", "Al", "Al", "Al", "Al", "N", "N", "N", "N", "Al", "Al", "Al", "Al", "N", "N", "N", "N", "Al", "Al", "Al", "Al", "N", "N", "N", "N", "Al", "Al", "Al", "Al", "N", "N", "N", "N", "Ge", "Ge", "Pt", "Pt", "Ge", "Ge", "Ge", "Ge", "Pt", "Pt", "Ge", "Ge", "Ge", "Ge", "Pt", "Pt", "Ge", "Ge", "Ge", "Ge", "Pt", "Pt"], "cartesian_positions_angstrom": [[1.947, 3.107, -15.043], [5.01, 3.315, -14.749], [3.814, 0.132, -13.2], [6.32, 0.628, -13.097], [7.032, 2.947, -12.751], [3.188, 2.475, -12.72], [4.768, 4.316, -12.379], [3.196, 5.338, -10.303], [6.162, 5.343, -10.282], [4.677, 2.745, -10.25], [7.711, 2.704, -10.243], [4.68, 0.883, -9.823], [3.075, 3.569, -9.66], [1.565, 0.924, -9.654], [6.209, 3.598, -9.581], [4.665, 0.891, -7.802], [3.094, 3.579, -7.739], [1.557, 0.906, -7.738], [6.212, 3.589, -7.696], [6.209, 0.001, -7.196], [4.65, 2.674, -7.189], [3.117, 0.015, -7.181], [7.765, 2.688, -7.15], [-0.002, 0.001, -5.272], [7.766, 2.688, -5.251], [6.218, 5.386, -5.265], [4.656, 2.682, -5.268], [4.662, 0.895, -4.683], [6.207, 3.588, -4.694], [1.552, 0.892, -4.688], [3.109, 3.588, -4.689], [4.659, 0.897, -2.781], [6.212, 3.586, -2.781], [1.553, 0.897, -2.781], [3.106, 3.586, -2.781], [0.0, 0.0, -2.193], [7.765, 2.69, -2.193], [6.212, 5.38, -2.193], [4.659, 2.69, -2.193], [0.0, 0.0, -0.294], [7.765, 2.69, -0.294], [6.212, 5.38, -0.294], [4.659, 2.69, -0.294], [4.659, 0.897, 0.294], [6.212, 3.586, 0.294], [1.553, 0.897, 0.294], [3.106, 3.586, 0.294], [4.659, 0.897, 2.193], [6.212, 3.586, 2.193], [1.553, 0.897, 2.193], [3.106, 3.586, 2.193], [0.0, 0.0, 2.781], [7.765, 2.69, 2.781], [6.212, 5.38, 2.781], [4.659, 2.69, 2.781], [0.001, 0.0, 4.675], [7.766, 2.689, 4.681], [6.213, 5.38, 4.675], [4.66, 2.689, 4.681], [4.659, 0.892, 5.277], [6.212, 3.59, 5.274], [1.553, 0.893, 5.278], [3.106, 3.59, 5.275], [6.212, 3.598, 7.166], [3.106, 3.598, 7.166], [4.659, 0.885, 7.174], [1.553, 0.886, 7.174], [1.554, 2.688, 7.743], [4.66, 2.688, 7.742], [6.212, 0.003, 7.801], [3.106, 0.003, 7.801], [1.555, 2.648, 9.609], [4.661, 2.647, 9.607], [6.215, 0.037, 9.732], [3.108, 0.038, 9.731], [3.108, 3.572, 10.192], [6.212, 3.573, 10.19], [4.661, 0.909, 10.294], [1.554, 0.91, 10.297], [3.112, 3.212, 12.046], [6.208, 3.219, 12.044], [4.664, 1.379, 12.577], [1.548, 1.396, 12.582], [6.205, 5.064, 13.554], [3.114, 5.056, 13.559], [1.547, 2.227, 14.92], [4.662, 2.201, 14.913], [6.192, 4.02, 15.77], [3.124, 4.005, 15.775], [4.664, 0.395, 16.617], [1.546, 0.434, 16.642], [6.181, 3.107, 18.083], [3.128, 3.087, 18.092], [4.672, 1.274, 18.933], [1.532, 1.37, 18.964], [3.15, 4.887, 19.807], [6.162, 4.922, 19.775], [4.676, 2.271, 21.166], [1.508, 2.353, 21.262], [6.083, 4.046, 22.137], [3.198, 3.95, 22.175]]}, "structure_relaxed_in_r2scan": {"lattice_angstrom": [[6.212, 0.0, 0.0], [3.106, 5.38, 0.0], [-0.399, 2.727, 37.722]], "species": ["Ge", "Ge", "Ge", "Ge", "Pt", "Ge", "Pt", "Al", "Al", "Al", "Al", "N", "N", "N", "N", "Al", "Al", "Al", "Al", "N", "N", "N", "N", "Al", "Al", "Al", "Al", "N", "N", "N", "N", "Al", "Al", "Al", "Al", "N", "N", "N", "N", "Al", "Al", "Al", "Al", "N", "N", "N", "N", "Al", "Al", "Al", "Al", "N", "N", "N", "N", "Al", "Al", "Al", "Al", "N", "N", "N", "N", "Al", "Al", "Al", "Al", "N", "N", "N", "N", "Al", "Al", "Al", "Al", "N", "N", "N", "N", "Ge", "Ge", "Pt", "Pt", "Ge", "Ge", "Ge", "Ge", "Pt", "Pt", "Ge", "Ge", "Ge", "Ge", "Pt", "Pt", "Ge", "Ge", "Ge", "Ge", "Pt", "Pt"], "cartesian_positions_angstrom": [[1.945, 2.974, -15.055], [5.057, 3.265, -14.752], [3.833, 0.127, -13.152], [6.33, 0.616, -13.054], [7.056, 2.955, -12.757], [3.216, 2.473, -12.763], [4.798, 4.302, -12.375], [3.198, 5.34, -10.304], [6.162, 5.343, -10.293], [4.681, 2.745, -10.254], [7.707, 2.708, -10.265], [4.681, 0.883, -9.798], [3.074, 3.567, -9.655], [1.567, 0.932, -9.645], [6.21, 3.599, -9.568], [4.664, 0.892, -7.818], [3.092, 3.581, -7.754], [1.558, 0.912, -7.751], [6.211, 3.592, -7.704], [6.209, 0.004, -7.191], [4.648, 2.676, -7.182], [3.116, 0.018, -7.172], [7.763, 2.692, -7.142], [-0.003, 0.003, -5.278], [7.765, 2.69, -5.254], [6.216, 5.389, -5.269], [4.653, 2.683, -5.273], [4.661, 0.897, -4.679], [6.206, 3.59, -4.689], [1.551, 0.895, -4.683], [3.108, 3.59, -4.684], [4.659, 0.897, -2.781], [6.212, 3.586, -2.781], [1.553, 0.897, -2.781], [3.106, 3.586, -2.781], [0.0, 0.0, -2.193], [7.765, 2.69, -2.193], [6.212, 5.38, -2.193], [4.659, 2.69, -2.193], [0.0, 0.0, -0.294], [7.765, 2.69, -0.294], [6.212, 5.38, -0.294], [4.659, 2.69, -0.294], [4.659, 0.897, 0.294], [6.212, 3.586, 0.294], [1.553, 0.897, 0.294], [3.106, 3.586, 0.294], [4.659, 0.897, 2.193], [6.212, 3.586, 2.193], [1.553, 0.897, 2.193], [3.106, 3.586, 2.193], [0.0, 0.0, 2.781], [7.765, 2.69, 2.781], [6.212, 5.38, 2.781], [4.659, 2.69, 2.781], [-0.0, -0.003, 4.68], [7.765, 2.686, 4.686], [6.212, 5.377, 4.68], [4.659, 2.686, 4.686], [4.659, 0.889, 5.271], [6.212, 3.586, 5.266], [1.553, 0.89, 5.271], [3.106, 3.586, 5.266], [6.212, 3.591, 7.165], [3.105, 3.59, 7.165], [4.659, 0.878, 7.176], [1.552, 0.879, 7.177], [1.552, 2.683, 7.73], [4.659, 2.681, 7.728], [6.212, -0.007, 7.784], [3.105, -0.006, 7.783], [1.552, 2.638, 9.609], [4.659, 2.636, 9.604], [6.212, 0.026, 9.724], [3.104, 0.029, 9.723], [3.108, 3.562, 10.172], [6.209, 3.566, 10.172], [4.659, 0.898, 10.263], [1.552, 0.901, 10.264], [3.118, 3.23, 12.037], [6.198, 3.246, 12.039], [4.668, 1.396, 12.585], [1.545, 1.438, 12.584], [6.196, 5.095, 13.543], [3.125, 5.074, 13.543], [1.544, 2.286, 14.922], [4.676, 2.222, 14.932], [6.184, 4.068, 15.786], [3.14, 4.023, 15.777], [4.678, 0.403, 16.636], [1.537, 0.488, 16.64], [6.168, 3.137, 18.093], [3.161, 3.098, 18.093], [4.683, 1.252, 18.958], [1.538, 1.435, 18.973], [3.183, 4.906, 19.821], [6.147, 4.946, 19.802], [4.674, 2.237, 21.208], [1.538, 2.402, 21.294], [6.053, 4.052, 22.151], [3.236, 3.998, 22.191]]}}], "notes_on_the_results": {"notes": ["the search could add or remove atoms at the chemical potentials given, as if from a reservoir, and the interface energy includes what that gained; had the two crystals been their only source, with pure elements left over, the same cells would give 1.76 J/m², or less if those elements reacted in turn"]}, "run_times": ["structure search with the learned potential PET-MAD, 2 runs (98 to 101 atoms): 474 to 513 s each on 16 vCPUs (AMD EPYC).", "r²SCAN relaxation in our DFT code, 2 runs (98 to 101 atoms): 147 to 237 s each on 16 vCPUs (AMD EPYC).", "r²SCAN single point in our DFT code (98 atoms): 287 s on 16 vCPUs (Intel Xeon).", "r²SCAN single point in our DFT code (101 atoms): 155 s on 16 vCPUs (AMD EPYC)."]}